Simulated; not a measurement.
{"series": "Selective deposition: Si(NCO)₄ [tetrakis(isocyanato)silane], after aniline, on two surfaces. The first is each member in turn, and the second is amorphous SiO₂ with 4.1 OH per nm²", "what_changes": "the first surface", "about": "These values are gathered from the members' own records, and the series may have further members that aren't given here. A pair of members is compared in the methods that have both. The methods disagree on it if two put it in opposite orders, each by more than any stated margin, and it's otherwise too close to tell if one is within that margin. Signs are counted likewise. A percentage is null where the mean size is within the margin. Agreement between methods doesn't show that they're right.", "quantities": [{"quantity": "the inhibitor's binding energy on the first clean surface less that on the second, in eV, which is negative where the first binds it more strongly", "methods_and_checks": ["Plane-wave PAW DFT, on periodic slabs. Learned potentials quenched any glass and proposed the poses and paths, and r²SCAN+rVV10 refined the lowest, so it gives the structures, bond lengths and charges. The other functionals' energies are single points on those structures, with hybrids only where the slab has a gap. A lower pose or path may exist, and only a few sorts of first reaction were searched. This method's transition states missed our check against measurements: r²SCAN+rVV10 put 18 of 19, mostly of small molecules on silicon and metals, lower against the gas than experiments do, and was off by 0.38 eV on average (76% of their mean size, or 3.7 decades in a rate at 250 °C), and rev-vdW-DF2 by 0.30 eV (59%). A second check judged r²SCAN+rVV10's mean errors by pass marks that we fixed beforehand. Its measurements are mostly of small molecules, and its desorptions mostly of weakly bound ones, near 200 K. The 55 free-energy barriers to desorption from metals were 22% off, mostly too high, which passes, but is no better than guessing one value for all (rev-vdW-DF2 was 30% off, mostly too low, and misses). Without Au and Ag r²SCAN+rVV10's error is 32%, which would miss. The 31 on bare oxides and graphite were 18% off, which passes (rev-vdW-DF2 was 29% off, and misses). The 20 prefactors of desorption were 1.5 decades off, mostly too high, which only just passes, but is no better than guessing one value for all. The 16 free-energy barriers to a first reaction on metals were 26% off, mostly too low, which misses (rev-vdW-DF2 was 26% off, mostly too low, and misses). The 14 free-energy barriers to a layer's decomposition on metals were 51% off, mostly too high, which misses, and is no better than guessing one value for all (rev-vdW-DF2 was 50% off, and misses). The worst was four times too high, in a perfect layer that left its fragments no free site, and 3 more layers gave no value. The 10 chances that a precursor reacts at a collision were 4.2 decades off, too high in 8, which misses, and is no better than guessing one value for all (rev-vdW-DF2 was 4.0 decades off, too high in 8, and misses). About half of those references are our estimates from the dose that saturates a face, whereas the calculation is for its best site. The 12 chances that H₂ or CH₄ reacts at a collision with a metal were 1.6 decades off, too high in 12, which passes (rev-vdW-DF2 was 1.0 decades off, too high in 10, and passes). The 43 full layers' densities were 27% off, which misses. On metals the outcome was right for 42 of 43 molecules that react on heating, and 18 of 27 that leave whole, which misses. Another 5 of its slowest cases hadn't ended. No rate was checked for a precursor of Mo, Ru or Hf, on a native oxide, or for any precursor on a layer. These are calculated steps on ideal slabs, and no forecast of whether or where a film grows, even where the methods agree. A rule that we built on such steps called 22 of 50 published cases of selective deposition rightly (44%), where always saying “no selectivity” gets 25."], "members": [{"member": "bare Cu(111)", "r²SCAN+rVV10": -0.05, "rev-vdW-DF2": 0.17, "optB88-vdW": 0.34}, {"member": "bare Ru(0001)", "r²SCAN+rVV10": -2.34, "rev-vdW-DF2": -2.0, "optB88-vdW": -1.44}]}]}